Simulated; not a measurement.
{"material": "amorphous Sb₃₃Ge₃₁Se₃₆", "nominal_atomic_percent": {"Ge": 31.0, "Sb": 33.0, "Se": 36.0}, "how_its_cells_were_made": "A learned potential (a NEP) cooled 6 melts of about 100 atoms (starting temperature 1200 K) at 0.7 K/ps, under 0.3 GPa, and another, PET-MAD, annealed them. VASP, in r²SCAN+rVV10 without spin, then relaxed each glass's atoms and volume at 0 K. The melts were cooled under a load, which was chosen to bring six trial glasses near their measured densities. So fast a quench leaves more disorder than a real glass has, and the composition may really crystallise or unmix.", "cell": "Number 1 of 6. One cell's values scatter about the glass's.", "atoms_in_the_cell": {"Ge": 30, "Sb": 32, "Se": 35}, "structure": {"method": "A learned potential's quench, last relaxed in r²SCAN+rVV10 by our DFT code.", "cubic_cell_side_angstrom": 14.053, "positions_angstrom": {"Ge": [[1.62, 11.75, 0.22], [4.67, 7.34, 8.52], [1.46, 13.51, 12.57], [5.07, 11.03, 8.79], [2.54, 1.13, 13.91], [8.07, 3.02, 6.2], [9.68, 2.92, 8.11], [0.34, 5.75, 7.85], [7.26, 4.11, 10.55], [3.16, 6.01, 5.75], [8.51, 9.97, 1.29], [3.15, 5.88, 10.2], [12.51, 11.52, 11.41], [5.6, 9.28, 11.75], [7.85, 10.26, 3.66], [7.95, 0.24, 3.1], [2.49, 0.53, 9.13], [14.04, 9.98, 0.26], [6.47, 5.83, 12.13], [11.55, 10.91, 9.17], [11.05, 11.96, 13.43], [1.48, 8.53, 3.56], [9.53, 9.89, 5.46], [5.52, 3.19, 6.26], [4.91, 9.98, 5.28], [3.88, 14.02, 1.53], [8.89, 6.89, 3.39], [4.52, 10.57, 1.59], [0.35, 12.17, 6.77], [12.06, 10.03, 5.54]], "Sb": [[10.6, 8.22, 1.54], [6.38, 7.89, 3.48], [0.71, 2.49, 1.19], [3.29, 4.46, 0.32], [2.72, 3.12, 10.35], [5.43, 2.97, 8.98], [3.98, 6.67, 12.69], [4.37, 2.49, 12.6], [9.56, 8.02, 12.84], [13.23, 0.14, 11.33], [12.04, 6.7, 6.75], [9.21, 5.32, 9.15], [1.92, 2.62, 3.86], [5.78, 13.51, 11.63], [11.14, 13.91, 5.02], [9.15, 0.84, 9.81], [6.41, 0.29, 8.91], [10.44, 4.1, 13.3], [9.3, 4.29, 4.12], [13.26, 0.05, 1.71], [8.47, 11.22, 7.53], [6.29, 8.66, 0.71], [11.15, 6.19, 11.17], [8.25, 5.85, 0.13], [12.1, 4.5, 4.88], [9.38, 2.41, 1.9], [12.12, 2.55, 7.03], [4.59, 1.63, 3.51], [5.43, 4.14, 2.28], [13.73, 5.63, 12.69], [3.16, 12.59, 10.77], [3.41, 0.05, 6.55]], "Se": [[0.91, 6.73, 10.01], [0.17, 0.13, 8.86], [12.9, 8.0, 4.57], [5.51, 5.61, 5.91], [13.72, 9.53, 11.99], [2.75, 7.98, 6.93], [2.88, 11.54, 6.63], [13.26, 9.85, 7.74], [5.74, 12.66, 0.94], [6.4, 11.9, 4.63], [8.72, 11.86, 13.85], [11.49, 0.27, 13.81], [0.66, 7.96, 1.27], [13.24, 11.8, 4.48], [8.33, 2.34, 11.76], [12.04, 10.83, 1.25], [6.37, 9.36, 7.34], [9.87, 12.65, 3.19], [3.39, 10.45, 13.42], [6.98, 2.84, 0.69], [2.14, 12.54, 2.41], [10.95, 12.8, 7.94], [2.04, 4.28, 6.96], [12.27, 5.17, 0.81], [7.11, 7.62, 10.65], [6.88, 11.25, 10.68], [1.12, 0.67, 5.46], [2.35, 6.21, 3.51], [13.01, 4.03, 8.93], [3.71, 9.23, 9.98], [8.44, 0.71, 5.56], [9.67, 9.48, 9.15], [9.29, 7.52, 5.8], [12.03, 1.71, 3.31], [0.2, 3.21, 12.06]]}}, "density": {"method": "The volume that VASP's r²SCAN+rVV10 gave after the learned potential's quench.", "known_error": "It was about 4% under the measured density in 32 chalcogenide glasses and films.", "g_per_cm3": 5.29}, "thermal_conductivity": {"method": "Calculated by the harmonic theory of Allen and Feldman, in r²SCAN+rVV10 without spin, by our plane-wave PAW DFT code. That relaxed the cell's atoms again at its volume, to 0.003 eV/Å, and found its force constants by perturbation theory, at 300 eV and Γ. They were interpolated to 4×4×4 wavevectors, with the long-ranged forces of the Born charges. A mode's diffusivity sums its couplings to the others by the heat flux, and we gave that sum's delta function a Gaussian's standard deviation of 0.38 meV, which is four spacings of the lower half of the modes. The modes have Bose–Einstein statistics, and the structure is frozen at every temperature. Anharmonicity, the long free paths of sound waves, any electrons' heat and a film's interfaces are left out.", "known_error": "It usually reads low, and it failed its check on changes. For about 35 chalcogenide glasses and films at room temperature, it gave a median of about 0.75 of the measured value, and 0.6 to 1.15 for eight in ten. Most bulk selenides read about 0.7, as did Ge₂Sb₂Te₅, the best-measured film, while one laboratory's films and two Te-rich glasses mostly read high. It followed the changes among bulk Ge–Ga–Se glasses, but among like tellurides it did worse than assuming none. Other temperatures are unchecked, and many such glasses soften or crystallise below 600 K.", "at_300_k_w_per_m_k": 0.174, "along_x_y_and_z_at_300_k_w_per_m_k": [0.167, 0.164, 0.192], "by_temperature_w_per_m_k": {"100 K": 0.159, "150 K": 0.168, "200 K": 0.171, "250 K": 0.173, "300 K": 0.174, "400 K": 0.175, "500 K": 0.176, "600 K": 0.176}}, "dielectric_response": {"method": "Perturbation theory in r²SCAN+rVV10 by our DFT code, on one shifted k-point, with the ions' part from the harmonic modes at Γ. One soft mode can dominate that part in a cell.", "known_error": "These weren't checked against measurements, and defect levels in a quenched cell's gap can inflate them. In 99 chalcogenide cells the electronic constant was a median 6% above that of a method in VASP, and the static one 9%. In this cell, the program warned that the k-points may be too few for this response.", "electronic_dielectric_constant": 19.4, "static_dielectric_constant": 41.0, "mean_born_charges_e": {"Ge": 1.8, "Sb": 0.93, "Se": -2.4}}, "run_times": ["r²SCAN+rVV10 relaxation, perturbation theory with a field and Allen–Feldman sums in our DFT code (97 atoms): 975 s on 16 vCPUs (AMD EPYC)."]}